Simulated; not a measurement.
{"fragment": "MoF", "formula": "MoF", "covered_by": "F*, 12 in the cell, or 10.7 a nm²", "face": "Mo(110)", "about": "Part of a network of reactions for the thermal atomic layer deposition of Mo on itself. The slab was cut from the crystal at rev-vdW-DF2's lattice (a = 3.149 Å), and is 6.7 Å thick, with its lowest 50% of atoms held. In rev-vdW-DF2's tests of this slab with Cl, CO and an adatom, a finer k-mesh than the energies' moved an energy of adsorption by up to 0.03 eV (1.5%), a wider cell (where the site was the same) by 0.02 eV (0.8%), and more held layers by 0.02 eV (0.9%), where the percentages are of those energies' mean size. ", "method": "Plane-wave PAW DFT in our DFT code. rev-vdW-DF2 made the structures and vibrations, from starts that learned potentials proposed, and r²SCAN+rVV10, optB88-vdW and RPBE are single points on those structures. optB88-vdW is close kin to rev-vdW-DF2, so their agreement shows little. RPBE has no dispersion, so it binds large fragments too weakly, to the slab and to each other. A star marks what is adsorbed. Energies are electronic, with no zero-point energy unless they say so. PET-MAD ran with D3 dispersion. The slab is Mo64, with its lowest 32 atoms held, in a cell of 1.12 nm² by 22.5 Å, with a dipole correction. Its k-mesh is 2×2 shifted for structures and 3×3 for energies, which are extrapolated from a Gaussian smearing of 0.2 eV. Each energy had a search for lower electronic states. rev-vdW-DF2's also tested for a magnet, and the other methods have spin only where it found one. In a bond or a structure the slab's atoms are marked (s) and the layer's (l), and z is from the slab's highest atom under the layer alone. Atoms count as bonded within 1.22 times the sum of their covalent radii plus 0.1 Å, and hollows of different stacking aren't told apart. Wavenumbers are with the slab held still, so by the reduced mass the stretch of a bond to one of its atoms is too low, by up to about half where that atom is much the lighter. The layer is held still too, so the stretch of a heavy atom's bond to one of its light atoms can be several times too low. The layer's copies are spectators, and whatever the equation names is added to them. Every structure has that same count, which stay whole on the slab but are arranged anew, and its energy is taken against the layer alone, as its own search arranged it, which needn't be the lowest way. What is added can squeeze the spectators into the rest of a small cell, which can cost more than on a wide face at this coverage. Only a metal atom that is added, bare or in a complex, may bond to spectators, and not if one of its ligands is their like. Any other bond to one counts as another species, and so as another step. Whether such a layer would form, or last at a process's temperature, isn't tested here.", "the_layer_alone_in_rev-vdW-DF2": {"copies_by_their_bonds": {"F to 3 Mo": 8, "F to 2 Mo": 4}}, "known_errors": ["Against 9 binding energies of H, O and small molecules on Ru, Rh and Ir, derived from measurements, the mean absolute error was 0.33 eV (29% of the mean size) in rev-vdW-DF2, 0.49 (43%) in r²SCAN+rVV10, 0.33 (29%) in optB88-vdW and 0.29 (25%) in RPBE. In rev-vdW-DF2, all of them were too strong. RPBE's error is mostly that of NH₃ and two alkanes, which it binds too weakly or not at all. In rev-vdW-DF2, 7 differences between them of over 0.2 eV (0.61 on average) were 25% off, and 100% had the right sign. So rev-vdW-DF2 missed our pass mark (0.2 eV and 25%, with differences under 50% off and 85% right in sign). Trends between faces are barely tested. No measured case had a halogen, a precursor or a large ligand, or was on Mo or a compound.", "In all 26 whole reactions that were checked against tabulated enthalpies (of metal halides, carbonyls and RuO₄), all four methods put the way from the gaseous precursor to the film too far uphill, by a mean 1.6 to 1.9 eV a molecule (47% to 57% of the mean size). Their spread doesn't show this error, and how it's shared among the steps is unknown.", "That check is of clean faces. Among spectators only two values were checked, water's binding among O on Ru and CO's barrier to burning among O on Rh (with 0.44 of a layer, against the measured 0.5), and the mean absolute error was 0.18 eV (20% of the mean size) in rev-vdW-DF2, 0.33 (37%) in r²SCAN+rVV10, 0.18 (21%) in optB88-vdW and 0.27 (30%) in RPBE. These are too few for a pass.", "A lower arrangement may exist. A fragment that is no step's reactant has seldom had such a start.", "Of 161 random states and tops on covered faces, a search twice as long from another seed found one lower by over 0.1 eV for 29 (18%), by 1.12 eV at most, and only a higher one for 25. It found one for 1 of the 2 that had none.", "In 14 random cases with no spin in the narrower cells, VASP's r²SCAN+rVV10 gave the saddles' heights over their two ends within 0.008 eV of this program's on average (1.0% of their mean size), and 0.04 eV at worst."], "search": "The learned potential PET-MAD relaxed 56 starts, and then 32 changes to the lowest. Some were set aside, as it bonded to a spectator (16 starts); a spectator rose out of contact with the slab (6 starts). Another learned potential relaxed the lowest again. DFT relaxed 5 of the proposed structures.", "reaction": "Mo(solid) + HF(g) → MoF* + 0.5 H2(g)", "its_energy_eV": {"covered": {"rev-vdW-DF2": 0.33, "r²SCAN+rVV10": 0.24, "optB88-vdW": 0.23, "RPBE": 0.41, "range": "0.18 eV, 60% of their mean size (0.10 eV without RPBE)", "signs": "agree"}, "clean": {"rev-vdW-DF2": -0.33, "r²SCAN+rVV10": -0.41, "optB88-vdW": -0.49, "RPBE": -0.34}}, "rise_from_the_clean_face_eV": {"rev-vdW-DF2": 0.66, "r²SCAN+rVV10": 0.65, "optB88-vdW": 0.72, "RPBE": 0.76, "range": "0.11 eV, 16% of their mean size (0.07 eV without RPBE)", "signs": "agree"}, "in_rev-vdW-DF2": {"bonded": "Mo to 4 Mo", "bonded_on_the_clean_face": "Mo to 4 Mo", "bonds_to_the_slab_Å": {"Mo1–Mo(s)": [2.43, 2.51, 2.73, 2.79]}, "own_bonds_Å": {"Mo1–F2": 1.89}, "bader_charge_e": 0.02, "bader_charges_e": {"Mo1": 0.64, "F2": -0.62}, "work_function_eV": {"the_layer_alone": 5.59, "with_it": 6.2}, "wavenumbers_cm-1": "42 52 125 162 207 627", "to_the_nearest_spectators_Å": ["Mo1–F(l) 3.40", "Mo1–F(l) 3.44", "Mo1–F(l) 3.53"], "structure_Å": "Mo1 0.00 0.00 1.74; F2 0.12 0.09 3.62; Mo(s) -1.01 -1.29 -0.16; Mo(s) -1.92 1.15 0.07; Mo(s) 1.65 -1.32 0.00; Mo(s) 0.78 1.27 -0.17; F(l) 2.31 -2.49 1.65; F(l) -1.80 2.91 1.36; F(l) -3.50 0.36 1.55"}, "run_times": ["a search for a fragment's layers with the learned potential PET-MAD (90 atoms): 5,253 s on 16 vCPUs (AMD EPYC).", "anneals by molecular dynamics, and relaxations with a learned potential, and not DFT (76 atoms): 202 s on one shared H100.", "relaxations with a learned potential, and not DFT, 2 runs (76 to 78 atoms): 2 to 3 s each on one shared H100.", "rev-vdW-DF2 relaxation of a slab in our DFT code, 10 runs (76 to 78 atoms): 44 to 288 s each on 16 vCPUs (AMD EPYC, Intel Xeon).", "rev-vdW-DF2 single point on a slab in our DFT code, with a search for lower electronic states, 3 runs (76 to 78 atoms): 23 to 297 s each on 16 vCPUs (AMD EPYC).", "a search for a fragment's poses with the learned potential PET-MAD (66 atoms): 68 s on 16 vCPUs (AMD EPYC).", "a search for a fragment's poses among spectators with the learned potential PET-MAD (78 atoms): 188 s on 16 vCPUs (Intel Xeon).", "r²SCAN+rVV10 single point on a slab in our DFT code, with a search for lower electronic states, 2 runs (76 to 78 atoms): 135 to 183 s each on 16 vCPUs (AMD EPYC, Intel Xeon).", "optB88-vdW single point on a slab in our DFT code, with a search for lower electronic states, 2 runs (76 to 78 atoms): 45 to 64 s each on 16 vCPUs (AMD EPYC).", "RPBE single point on a slab in our DFT code, with a search for lower electronic states, 2 runs (76 to 78 atoms): 31 to 67 s each on 16 vCPUs (AMD EPYC, Intel Xeon).", "rev-vdW-DF2 force constants of an adsorbate by finite differences in our DFT code (78 atoms): 180 s on 16 vCPUs (AMD EPYC)."]}